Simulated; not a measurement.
{"formula": "La2CoPdN", "space_group": "P4/mmm", "property": "magnetic ground state among collinear orders", "method": {"name": "r²SCAN", "program": "dft", "known_error": "On metals of V to Ni other than oxides and halides in our tests, it told rightly whether a magnet has a net moment or is an antiferromagnet in 82 of 96, made strong magnets' net moments 14% too large on average, and gave moments to 13 of 22 that have no magnetic order. Its competing phases and elements may have used any of our builds. Put on one zero, their energies agreed within 0.13 meV per atom in nine of ten, but about one magnetic run in fifty ended in another state."}, "notes": ["The moments are spins alone, and a site's is that within a sphere whose radius is about 0.4 of its atom's shortest bond.", "Plain r²SCAN's moments in the antiferromagnetic metals that we tested were about right where the measured ones are large, but 1 to 2 μB too high where those are about 2 μB or less. Plain r²SCAN also gives moments, small or large, to many metals that have no magnetic order.", "r²SCAN puts the magnetic metals Cr, Fe and Co too low in energy beside many of their compounds, so this crystal's energy above the hull may be too high."], "caution": "Some of these results are doubtful; see the notes after them.", "values": {"magnetic_order": "antiferromagnetic", "kind_of_order_is_decided_in_this_method": true, "net_moment_μB_per_formula_unit": 0.0, "site_moments_μB": {"La": [0.04, -0.04, 0.0], "Co": [1.4, -1.4], "N": [0.14, -0.14]}, "list_of_orders": [{"order": "the ground state's order (spins opposed in none of the Co–Co pairs at 3.65 Å and half at 5.21 Å)", "energy_meV_per_magnetic_atom": -52}, {"order": "spins opposed in half of the Co–Co pairs at 3.65 Å and half at 5.21 Å", "energy_meV_per_magnetic_atom": -14.9}, {"order": "spins opposed in none of the Co–Co pairs at 3.65 Å and all at 5.21 Å", "energy_meV_per_magnetic_atom": -6.3}, {"order": "parallel spins", "energy_meV_per_magnetic_atom": 0}, {"order": "spins opposed in all of the Co–Co pairs at 3.65 Å and all at 5.21 Å (1.0 μB on Co)", "energy_meV_per_magnetic_atom": 41}]}, "structure": {"cell": {"a": 5.211, "c": 3.652}, "sites": [["La", "2e", 0, 0.5, 0.5], ["Co", "1a", 0, 0, 0], ["Pd", "1c", 0.5, 0.5, 0], ["N", "1b", 0, 0, 0.5]], "relaxed_in": "r²SCAN", "starting_structure": "a calculated one from the Alexandria database"}, "ground_state": {"method": "r²SCAN", "program": "dft", "energy_above_hull_meV_per_atom": 106}, "notes_on_the_results": {"notes": ["By their coarse meshes of k-points, the list's energies can be several meV off.", "Spins are parallel out to 3.65 Å, and opposed in half of the Co–Co pairs at 5.21 Å and in half at 6.36 Å. The spins form alternating (100) layers, 5.2 Å apart. The pairs that N bridges at over 140° are Co–N–Co at 3.65 Å (180°), all parallel.", "This is the lowest state found from eight collinear starts. The list's distances and energies, per Co, are from rougher runs with fewer k-points, on the structure relaxed from parallel spins. With the full k-points, and relaxed only where that promised a gain, this state lies 51 meV per Co below parallel spins. Relaxing this order promised next to no gain, so its structure is the one to which the parallel start relaxed. The list leaves out further states, from +47 up."]}}